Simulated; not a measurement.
{"formula": "AgSbS2", "space_group": "P2_1/m", "property": "band gap", "method": {"name": "HSE06, without phonons or spin–orbit coupling, but for the values that name the coupling", "program": "dft", "known_error": "In our tests on 80 compounds of Cu or Ag, HSE06 missed the measured gap by 0.35 eV on average, and was usually too narrow."}, "notes": ["HSE06's band edges were sought on its k-mesh, at points where the ground state's bands lie at or near their edges, and where its own levels pointed to a narrower gap. So a place that symmetry doesn't fix is usually taken from those bands, and is only rough.", "The change that spin–orbit coupling makes to the gap is from HSE06 made self-consistent with it.", "Coordinates of k are in the reciprocal axes of the conventional cell."], "caution": "The crystal's structure or ground state is in some doubt; see the notes after the results.", "values": {"band_gap_eV": 1.43, "gap_type": "indirect", "valence_top_at": "near k = (0.15, 0, 0.45)", "conduction_bottom_at": "near k = (0, 0.44, 0.5)", "least_direct_gap_eV": 1.7, "least_direct_gap_at": "near k = (0.25, 0, 0.5)", "band_gap_with_spin_orbit_eV": 1.42, "least_direct_gap_with_spin_orbit_eV": 1.67}, "measured": ["Measured on AgSbS2 (miargyrite, monoclinic, Cc): band gap 1.72 eV (powder, diffuse reflectance spectroscopy).", "Measured on AgSbS2 (phase not stated): band gap 1.73 eV."], "structure": {"cell": {"a": 7.788, "b": 3.852, "c": 6.059, "beta": 82.1}, "sites": [["Ag", "2e", -0.0506, 0.25, 0.1906], ["Sb", "2e", 0.5925, 0.25, 0.7108], ["S", "2e", 0.1879, 0.25, 0.4067], ["S", "2e", 0.6611, 0.25, 0.0929]], "relaxed_in": "r²SCAN+rVV10", "starting_structure": "a calculated one from the Alexandria database"}, "ground_state": {"method": "r²SCAN+rVV10", "program": "dft", "energy_above_hull_meV_per_atom": 45, "band_gap_eV": 1.01, "band_gap_with_spin_orbit_eV": 1.0, "magnetic_order": "none"}, "notes_on_the_results": {"notes": ["The remaining notes are on the crystal's structure and ground state.", "The crystal's relaxation moved far from the starting structure.", "The crystal lies 45 meV per atom above another structure of this formula, a measured one (COD 9002733) in space group C2/c."]}, "run_times": {"this_property": ["HSE06 single point with band energies, 2 runs (8 atoms): 16 s (30 k-points, bands at 3 k-points) and 27 s (80 k-points, bands at 9 k-points) on 16 vCPUs (Intel Xeon).", "HSE06+SOC single point with band energies (8 atoms, 30 k-points, bands at 3 k-points): 2.2 min on 16 vCPUs (Intel Xeon).", "Together these used 46 vCPU-minutes."]}}